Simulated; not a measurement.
{"formula": "BaPd2S3", "space_group": "P4_12_12", "property": "refractive index and optical absorption", "method": {"name": "r²SCAN by independent particles, moved to HSE06's gap, without excitons, local fields, phonons or spin–orbit coupling", "program": "dft", "known_error": "In our tests on 54 crystals with direct gaps over 1.2 eV, it missed the refractive index measured below the gap by 3% on average, while Abbe numbers were about a quarter too high, and absorption near the edge was often only half the measured."}, "notes": ["The onsets share the error of HSE06's gap. In our tests on nine compounds of Pd, Pt or Ir without moments, none an oxide, fluoride or chloride, HSE06 missed the measured gap by 0.3 eV on average, either way.", "Coordinates of k are in the reciprocal axes of the conventional cell."], "values": {"refractive_index_at_long_wavelengths": 2.74, "electronic_permittivity": 7.48, "refractive_index_at_589_nm": 3.16, "refractive_index_at_589_nm_by_polarisation": {"across c": 2.9, "along c": 3.64}, "birefringence_at_long_wavelengths": 0.397, "birefringence_at_589_nm": 0.745, "abbe_number": null, "onset_of_direct_absorption_at_1_per_μm_eV": 2.26, "onset_above_band_gap_eV": 0.47, "onset_of_direct_absorption_at_10_per_μm_eV": 2.57, "direct_absorption_at_589_nm_per_μm": 0, "efficiency_of_an_ideal_solar_cell_0.5_μm_thick_by_direct_absorption_percent": 13.0}, "structure": {"cell": {"a": 6.755, "c": 12.56}, "sites": [["Ba", "4a", 0.1928, 0.1928, 0], ["Pd", "8b", 0.0024, 0.2507, 0.3747], ["S", "4a", 0.7485, 0.7485, 0], ["S", "8b", 0.1826, 0.2527, 0.7499]], "relaxed_in": "r²SCAN", "starting_structure": "a guess, made by putting other elements into another crystal's structure, and relaxing or resizing it with learned potentials"}, "ground_state": {"method": "r²SCAN", "program": "dft", "energy_above_hull_meV_per_atom": 18, "magnetic_order": "none"}, "notes_on_the_results": {"notes": ["Every transition is moved up by 0.94 eV, which makes the least direct gap 2.12 eV, as in HSE06. The band gap in HSE06 is 1.79 eV, and without phonons nothing is absorbed between the two.", "The transition across r²SCAN's least direct gap, at a point near k = (0.21, 0.04, 0), is forbidden or nearly so: its Kane energy 2|p|²/m is under 0.01 eV. The first transition at that point whose mean Kane energy is 1 eV or more lies 1.06 eV higher.", "Some polarisation reaches 1 per μm at 2.22 eV, and at 2.50 eV all of them do, a spread of 0.27 eV. By axis, it is first reached at 2.50 eV across c and 2.22 eV along c.", "Up to 9 eV, the mean ε₂, smoothed by 0.1 eV, has peaks of 9.5 at 3.9 eV and 6.7 at 6.2 eV.", "The mean index rises by 0.8558 from 656 to 486 nm, for an Abbe number of 2.5, which doesn't count, since the crystal absorbs at or near those wavelengths.", "Sunlight (AM1.5G) offers 19.9 mA/cm² above the band gap of 1.79 eV, of which a film 500 nm thick on a mirror, with no reflection at its front, absorbs 9.6 by direct transitions. With only the radiative loss of a perfect absorber with that gap, a film's efficiency would be 13.0%. With so indirect a gap a real film also absorbs with a phonon's help, as silicon does, and could be far more efficient.", "The remaining notes are on the crystal's structure and ground state.", "At its size, the gap in r²SCAN is typically 20 to 40% too narrow, by our tests, and can be under half the real one."]}, "run_times": {"this_property": ["HSE06 single point with band energies (24 atoms, 32 k-points, bands at 3 k-points): 52 s on 32 vCPUs (AMD EPYC).", "r²SCAN single point with independent-particle optics (24 atoms, 64 k-points, 294 bands, k·p interpolation between the k-points): 3.5 min on 4 vCPUs (AMD EPYC).", "r²SCAN single point with independent-particle optics (24 atoms, 64 k-points, 1 k-point for the optics, 96 empty bands): 76 s on 4 vCPUs (AMD EPYC).", "Together these used 47 vCPU-minutes."]}}